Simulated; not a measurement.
{"formula": "CdS", "space_group": "Fm-3m", "property": "point defect", "of": {"defect": "S vacancy"}, "method": {"name": "HSE06 supercell at one k-point, with the atoms held where r²SCAN left them after a search in PBEsol, and corrected for its size", "program": "VASP 6.6.1, with our DFT code for the band gap and the permittivities, and pydefect 0.10.1 for the correction", "known_error": "Seven anion vacancies' levels were 0.5 eV from measured ones on average."}, "notes": ["Charges from +2 to 0 were calculated, in a supercell of 54 atoms whose images lie 11.6 Å apart. There, at one mean-value k-point, away from Γ, VASP relaxed six defect structures with PBEsol, and then, with r²SCAN, the best at each charge that the defect held. A relaxation stops, often at its first step in the second functional, once it is predicted to gain under 4 meV more in the first or 8 meV in the second, and that gain is counted. One that runs out of steps may have up to 50 meV left. The size correction (after Kumagai and Oba) uses a static permittivity of 29.", "A shallow level's depth isn't the hybrid's own, since the model takes its mass and permittivity from the study in r²SCAN.", "The remaining notes are on the crystal's structure and ground state.", "A real form can lie above another if it is made at high pressure or temperature. DFT can also misrank two forms, as r²SCAN puts rutile above anatase, and hcp Co above bcc."], "caution": "Some of these results are doubtful; see the notes after them.", "values": {"host_band_gap_eV": 1.24, "stable_charges": [2, 1, 0], "further_charges_may_be_stable": true, "transition_levels": [{"charges": "+2/+1", "above_valence_band_eV": 1.22, "below_conduction_band_eV": 0.01, "kind": "shallow donor"}, {"charges": "+1/0", "above_valence_band_eV": 1.24, "below_conduction_band_eV": 0.0, "kind": "shallow donor"}]}, "structure": {"cell": {"a": 5.453}, "sites": [["Cd", "4a", 0, 0, 0], ["S", "4b", 0.5, 0.5, 0.5]], "relaxed_in": "r²SCAN", "starting_structure": "a calculated one from the Materials Project"}, "ground_state": {"method": "r²SCAN", "program": "our DFT code", "energy_above_hull_meV_per_atom": 80, "magnetic_order": "none"}, "notes_on_the_results": {"notes": ["VASP then ran HSE06 on two of the defect's structures and on the perfect cell, with the atoms held. Those are the states that were stable in r²SCAN or might become so, and the hybrid hasn't tested any other charge. The valence-band top is the perfect cell's highest level, moved by r²SCAN's step from its k-point to the true top, and the gap of 1.2 eV is HSE06's by our DFT code.", "As the Fermi level rises through the gap, the defect's charge goes from +2 to +1, then 0. (+2/+1) is shallow: no deeper state of its electron was found, and a hydrogen-like model with a calculated band mass of 0.23 free-electron masses binds it by roughly 0.015 eV. (+1/0) is shallow: no deeper state of its electron was found, and a hydrogen-like model with a calculated band mass of 0.23 free-electron masses binds it by under 0.01 eV. No negative state was found to be stable in the gap.", "Counting from the valence-band top, the study from r²SCAN's energies, in the same gap, has (+2/+1) shallow, about 0.015 eV from the conduction-band bottom by a hydrogen-like model; (+1/0) shallow, under 0.01 eV from the conduction-band bottom by a hydrogen-like model.", "At a charge of +2, its 6 nearest Cd (at first 2.73 Å away) move about 0.15 Å outwards.", "No run was made at a negative charge, since the search stops where PBEsol shows no level of the defect's own for more electrons, so such a state isn't ruled out.", "The remaining notes are on the crystal's structure and ground state.", "The crystal lies 80 meV per atom above another structure of this formula, a measured one (COD 1011054) in space group P6_3mc.", "At its size, the gap in r²SCAN is typically 20 to 40% too narrow, by our tests, and can be under half the real one."]}, "run_times": {"this_property": ["Our DFT code, r²SCAN single point (2 atoms, 6×6×6 k-mesh): 4 s on 4 vCPUs (Intel Xeon Platinum 8259CL).", "Our DFT code, HSE06 single point with band energies (2 atoms, 7×7×7 k-mesh, bands at 3 k-points): 32 s on 16 vCPUs (AMD EPYC).", "Our DFT code, r²SCAN single point with band energies (2 atoms, 432 k-points, bands at 4 k-points): 4 s on 4 vCPUs (AMD EPYC).", "Our DFT code, r²SCAN DFPT Γ-point phonons, permittivity and Born charges with their ground state (2 atoms, 7×7×7 k-mesh, further k-points of its own for the field's response): 11 s on 4 vCPUs (AMD EPYC).", "pydefect, finite-size charge corrections, 7 runs: 2 to 3 s each on 4 vCPUs (AMD EPYC), summing to 15 s.", "Its runs, timed or not, include those on the perfect crystal, and the semilocal search for the defect's structures."]}}